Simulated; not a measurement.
{"series": "Ni adatoms at steps of Zr", "what_changes": "the step", "about": "These values are gathered from the members' own records, and the series may have further members that aren't given here. A pair of members is compared in the methods that have both. The methods disagree on it if two put it in opposite orders, each by more than any stated margin, and it's otherwise too close to tell if one is within that margin. Signs are counted likewise. A percentage is null where the mean size is within the margin. Agreement between methods doesn't show that they're right.", "quantities": [{"quantity": "barrier for hopping along the step's foot, in eV", "methods_and_checks": ["Plane-wave PAW in the DFT code. Sites and paths were searched on a learned potential that was corrected to each member's first method, and were converged in every semilocal one, while any hybrid's values are single points. The steps lie only four to six rows apart, and wider terraces weren't tried. That, the slab's thinness and its k-mesh can each move a small value by a large part of itself. A barrier for hopping is the highest saddle on the lowest route that was found from the adatom's lowest site to a copy of it, less that site's energy. Against 5 measured barriers along steps, r²SCAN+rVV10's median error is 35% (0.27 eV), and against 10 measured Ehrlich–Schwoebel barriers it is 0.15 eV (120% of their mean size), with 0.68 eV the worst. PBEsol's are 39% and 136%, and RPBE's 30% and 98%. Always guessing the median measured value would err by 18% and 0.05 eV (44%), so both miss our marks. It was noticed afterwards that one measured descent probably counts from a trap at the step's brink. Counted so, r²SCAN+rVV10's median error falls to 0.10 eV (85%), which still misses. Real steps have kinks, at which descent can be easier."], "members": [{"member": "a B step (with a triangular microfacet) of Zr(0001)", "note": "Its own record lists a doubt, and the adatom is only metastable on the surface.", "PBEsol": 0.078, "r²SCAN+rVV10": 0.121, "RPBE": 0.078}, {"member": "an A step (with a square microfacet) of Zr(0001)", "note": "Its own record lists a doubt.", "PBEsol": 0.546, "r²SCAN+rVV10": 0.597, "RPBE": 0.509}], "agreement": {"margin": 0.02, "all methods": {"on_each_member's_sign": {"agree": 2, "disagree": 0}, "on_each_pair's_order": {"agree": 1, "disagree": 0}}, "r²SCAN+rVV10 against PBEsol": {"on_each_member's_sign": {"agree": 2, "disagree": 0}, "on_each_pair's_order": {"agree": 1, "disagree": 0}, "mean_difference": 0.047, "mean_absolute_difference_as_percent_of_the_mean_size": 15.1, "mean_absolute_difference_in_changes_between_members_as_percent_of_their_mean_size": 1.7}, "RPBE against PBEsol": {"on_each_member's_sign": {"agree": 2, "disagree": 0}, "on_each_pair's_order": {"agree": 1, "disagree": 0}, "mean_difference": -0.0185, "mean_absolute_difference_as_percent_of_the_mean_size": 5.9, "mean_absolute_difference_in_changes_between_members_as_percent_of_their_mean_size": 7.9}}}, {"quantity": "adsorption energy at the step's foot, in eV", "methods_and_checks": ["Plane-wave PAW in the DFT code. Sites and paths were searched on a learned potential that was corrected to each member's first method, and were converged in every semilocal one, while any hybrid's values are single points. The steps lie only four to six rows apart, and wider terraces weren't tried. That, the slab's thinness and its k-mesh can each move a small value by a large part of itself. An adsorption energy is from the clean slab and the free atom, and is negative where the atom binds. Against 26 measured adsorption energies of metal atoms, nearly all on metals, r²SCAN+rVV10's median error is 26% (0.53 eV; always guessing the measured median gives 15%), and it binds too strongly in 21. That misses our mark of 10%."], "members": [{"member": "a B step (with a triangular microfacet) of Zr(0001)", "note": "Its own record lists a doubt, and the adatom is only metastable on the surface.", "PBEsol": -5.879, "r²SCAN+rVV10": -5.179, "RPBE": -4.739}, {"member": "an A step (with a square microfacet) of Zr(0001)", "note": "Its own record lists a doubt.", "PBEsol": -6.114, "r²SCAN+rVV10": -5.398, "RPBE": -4.939}], "agreement": {"margin": 0.02, "all methods": {"on_each_member's_sign": {"agree": 2, "disagree": 0}, "on_each_pair's_order": {"agree": 1, "disagree": 0}}, "r²SCAN+rVV10 against PBEsol": {"on_each_member's_sign": {"agree": 2, "disagree": 0}, "on_each_pair's_order": {"agree": 1, "disagree": 0}, "mean_difference": 0.708, "mean_absolute_difference_as_percent_of_the_mean_size": 11.8, "mean_absolute_difference_in_changes_between_members_as_percent_of_their_mean_size": 6.8}, "RPBE against PBEsol": {"on_each_member's_sign": {"agree": 2, "disagree": 0}, "on_each_pair's_order": {"agree": 1, "disagree": 0}, "mean_difference": 1.16, "mean_absolute_difference_as_percent_of_the_mean_size": 19.3, "mean_absolute_difference_in_changes_between_members_as_percent_of_their_mean_size": 14.9}}}]}